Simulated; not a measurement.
{"formula": "BaIn2Se4", "space_group": "Fddd", "property": "point defect", "of": {"defect": "Se on In's site", "site": ["In", "32h", 0.0868, 0.3043, 0.2498]}, "method": {"name": "r²SCAN+rVV10 supercell at one k-point, searched from several starting structures in PBEsol, corrected for its size, and set against HSE06's band edges", "program": "VASP 6.6.1, with our DFT code for the band edges and the permittivity, and pydefect 0.10.1 for the correction"}, "notes": ["Charges from +3 to −3 were calculated, in a supercell of 56 atoms whose images lie 13.2 Å apart. There, at one mean-value k-point, away from Γ, VASP relaxed 29 defect structures with PBEsol, and then, with r²SCAN+rVV10, the best at each charge that the defect held. A relaxation stops, often at its first step in the second functional, once it is predicted to gain under 4 meV more in the first or 8 meV in the second, and that gain is counted. One that runs out of steps may have up to 50 meV left. The size correction (after Kumagai and Oba) uses a static permittivity of 8.0 to 10.6 by axis. Of two sites it is on the one that is lowest at a charge of +3, by 0.16 eV in PBEsol. Its other charges were started only there, and on another site its levels may differ.", "The remaining notes are on the crystal's structure and ground state.", "The gap in r²SCAN+rVV10 is typically 20 to 30% too narrow, by our tests."], "caution": "Some of these results are doubtful; see the notes after them.", "values": {"host_band_gap_eV": 2.67, "stable_charges": [3, 2, 1, 0, -1, -3], "further_charges_may_be_stable": true, "transition_levels": [{"charges": "+3/+2", "above_valence_band_eV": 0.14, "below_conduction_band_eV": 2.53}, {"charges": "+2/+1", "above_valence_band_eV": 0.15, "below_conduction_band_eV": 2.52}, {"charges": "+1/0", "above_valence_band_eV": 1.02, "below_conduction_band_eV": 1.65}, {"charges": "0/-1", "above_valence_band_eV": 1.21, "below_conduction_band_eV": 1.46}, {"charges": "-1/-3", "above_valence_band_eV": 2.27, "below_conduction_band_eV": 0.4}], "formation_energy_with_fermi_level_at_valence_band_top_eV": {"+3": 0.16, "+2": 0.3, "+1": 0.45, "0": 1.47, "-1": 2.68, "-2": 4.97, "-3": 7.22}, "formation_energy_with_fermi_level_in_mid_gap_eV": 1.35, "growth_for_these_energies": {"favours_the_defect": "most", "chemical_potentials_from_elements_at_0_K_eV": {"Se": 0.0, "In": -1.85}, "in_equilibrium_with": ["elemental Se", "solid BaSe₃ from the Materials Project"]}, "opposite_growth": {"chemical_potentials_from_elements_at_0_K_eV": {"Se": -1.25, "In": -0.06}, "in_equilibrium_with": ["solid Ba₂In₂Se₅ from the Materials Project", "solid InSe from the Materials Project"], "adds_to_formation_energy_eV": 3.03}, "unpaired_electrons": {"+3": 0, "+2": 1, "+1": 0, "0": 1, "-1": 0, "-3": 0}, "capture_of_a_carrier": {"charge_before": 0, "captures": "electron", "zero_phonon_line_eV": 1.46, "relaxation_energy_eV": 0.88, "mean_phonon_energy_meV": 16, "huang_rhys_factor": 56.2, "classical_barrier_to_nonradiative_capture_eV": 0.1, "emission_peak_if_radiative_eV": 0.58, "emission_width_at_300_K_eV": 0.51}}, "structure": {"origin_choice": 2, "cell": {"a": 13.639, "b": 22.529, "c": 22.768}, "sites": [["Ba", "8a", 0.125, 0.125, 0.125], ["Ba", "8b", 0.125, 0.125, 0.625], ["Ba", "16g", 0.125, 0.125, 0.3726], ["In", "32h", 0.0868, 0.3043, 0.2498], ["In", "32h", 0.1245, 0.2613, 0.7507], ["Se", "32h", 0.001, 0.25, 0.3372], ["Se", "32h", 0.0014, 0.2504, 0.6633], ["Se", "32h", 0.0043, 0.0927, 0.2488], ["Se", "32h", 0.0166, 0.0853, 0.7512]], "relaxed_in": "r²SCAN+rVV10", "starting_structure": "a calculated one from the Materials Project"}, "ground_state": {"method": "r²SCAN+rVV10", "program": "our DFT code", "energy_above_hull_meV_per_atom": 0, "magnetic_order": "none"}, "notes_on_the_results": {"notes": ["Aligned by the mean electrostatic potential, HSE06's valence-band top lies 0.27 eV below r²SCAN+rVV10's, and its conduction-band bottom 0.19 eV above r²SCAN+rVV10's, whose gap is 2.21 eV with the supercell's settings. Unless it is said below, a deep level stays put while those edges move, so its depth changes by that edge's shift.", "The level (−1/−3) takes more than one electron at once, but there the charge −2 lies 0.02 eV higher, so near that a negative U isn't shown.", "At a charge of +3, it has 3 Se at 2.38 to 2.41 Å, where In had 4 Se at 2.55 to 2.63 Å (of which 1 Se is now 3.36 Å away), and lies 0.3 Å off the site, and one Se atom has moved 0.9 Å away from the defect's site, and two Se have formed a bond of 2.39 Å. At a charge of +2, with one unpaired electron and 80% of the atoms' spin on three Se, it has 3 Se at 2.39 to 2.63 Å, where In had 4 Se at 2.55 to 2.63 Å (of which 1 Se is now 3.48 Å away), and lies 0.3 Å off the site, and 2 Se atoms have moved 0.7 to 0.8 Å off their sites, and two Se have formed a bond of 2.41 Å. At a charge of +1, it has 4 Se at 2.42 to 2.60 Å, where In had 4 Se at 2.55 to 2.63 Å. At a charge of 0, with one unpaired electron and 87% of the atoms' spin on two Se, it has 4 Se at 2.56 to 2.98 Å, where In had 4 Se at 2.55 to 2.63 Å, and lies 0.4 Å off the site. At a charge of −1, it has 3 Se at 2.51 to 2.72 Å, where In had 4 Se at 2.55 to 2.63 Å (of which 1 Se is now 3.74 Å away), and lies 0.6 Å off the site.", "At a charge of 0 the defect can capture an electron from the conduction-band bottom, which frees 1.46 eV. The atoms then move, by 10.2 amu^½ Å in mass-weighted distance, and give 0.88 eV to phonons, so the emission peaks at 0.58 eV. Of that relaxation, 0.13 eV is the correction for the cell's size, mostly for the ions' polarisation beyond it. The motion and its forces are only those within the cell. By the forces that set off that motion, the phonons' mean energy is 16 meV, and so the Huang–Rhys factor is 56. That makes the band 0.28 eV wide at half its height in the cold, and 0.51 eV at 300 K. The two states' parabolas cross 0.10 eV up, which is the classical barrier to capture without light. Any error in HSE06's gap passes into these energies. Stiff modes rule the phonons' mean energy, so the Huang–Rhys factor is a lower bound. In our tests in GaN, this method's emission peaks were 0.15 to 0.9 eV too low.", "That near the valence-band top, and at so high a charge, (+3/+2) and (+2/+1) may not lie in the gap at all, given the error of the correction for the cell's size.", "With the Fermi level less than 0.26 eV below the conduction-band bottom its energy is below zero, so it would form until it had pushed the Fermi level back.", "The size correction reaches 1.6 eV, so the energy at a charge of −3 is less sure. The level (+3/+2) lies inside r²SCAN's own valence band, and would leave the gap if it moved with that edge to HSE06's. The level (+2/+1) lies inside r²SCAN's own valence band, and would leave the gap if it moved with that edge to HSE06's. The charges +2 and 0 are stable by 0.09 eV at most, which is within this method's error, so they may not all be stable. Its structure at a charge of −3 isn't described here, and may differ by bonds that are broken or made. Only the nearest neighbours are listed, so longer bonds may be left out. HSE06 often makes so wide a gap too narrow, by a few tenths of an eV or, in the widest, by over 2 eV, so levels may lie further from one edge or both than is given, and one just inside the true gap may be missed. The edges' error also passes into the formation energies of charged states, and of those with a shallow or localised carrier."], "on_the_method": {"known_error": "This sort of defect wasn't checked systematically, but donors' levels deeper than 0.1 eV were 0.4 eV from measured ones on average, and anion vacancies' 0.6 eV; formation energies were 0.5 eV off for Schottky and Frenkel pairs, nearly all in halides, and a like calculation of neutral oxygen vacancies was 0.8 eV off."}}, "run_times": {"this_property": ["Our DFT code, r²SCAN single point, 2 runs (56 atoms): 13 s (9 k-points) and 30 s (3×3×3 k-mesh) on 16 vCPUs (AMD EPYC).", "Our DFT code, r²SCAN single point with band energies, 3 runs (56 atoms): from 22 s (9 k-points, bands at 4 k-points) to 35 s (3×3×3 k-mesh, bands at 4 k-points) on 16 vCPUs (AMD EPYC), summing to 90 s.", "Our DFT code, HSE06 single point (56 atoms, 3 k-points): 6.6 min on 32 vCPUs (AMD EPYC).", "Our DFT code, r²SCAN DFPT Γ-point phonons, permittivity and Born charges with their ground state (56 atoms, 2×2×2 k-mesh, further k-points of its own for the field's response): 9.4 min on 16 vCPUs (AMD EPYC).", "pydefect, finite-size charge corrections, 34 runs: 2 to 3 s each on 4 vCPUs (AMD EPYC), summing to 79 s.", "Its runs, timed or not, include those on the perfect crystal, and any on an element, but not those behind its hull of competing phases."]}}